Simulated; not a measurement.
{"formula": "BaSi2O5", "space_group": "Pnma", "property": "point defect", "of": {"defect": "N on O's site", "site": ["O", "4c", 0.3383, 0.25, 0.0446]}, "method": {"name": "HSE06 supercell at one k-point, with the atoms held where r²SCAN left them after a search in PBEsol, and corrected for its size", "program": "VASP 6.6.1, with our DFT code for the band gap and the permittivities, and pydefect 0.10.1 for the correction", "known_error": "Only two deep acceptors' levels were checked, which were 0.06 and 0.13 eV deeper than measured."}, "notes": ["Only the nearest neighbours are listed, so longer bonds may be left out.", "The remaining notes are on the crystal's structure and ground state.", "The gap in r²SCAN is typically 20 to 30% too narrow, by our tests."], "caution": "Some of these results are doubtful; see the notes after them.", "values": {"host_band_gap_eV": 6.6, "stable_charges": [0, -1], "further_charges_may_be_stable": true, "transition_levels": [{"charges": "0/-1", "above_valence_band_eV": 2.5, "below_conduction_band_eV": 4.11}]}, "structure": {"cell": {"a": 13.56, "b": 7.699, "c": 4.632}, "sites": [["Ba", "4c", 0.0437, 0.25, 0.2155], ["Si", "8d", 0.1834, 0.5481, 0.6378], ["O", "4c", 0.3383, 0.25, 0.0446], ["O", "8d", 0.0865, 0.0374, 0.7618], ["O", "8d", 0.219, 0.0541, 0.3458]], "relaxed_in": "r²SCAN", "starting_structure": "a measured one from the Crystallography Open Database"}, "ground_state": {"method": "r²SCAN", "program": "our DFT code", "energy_above_hull_meV_per_atom": 0, "magnetic_order": "none"}, "notes_on_the_results": {"notes": ["Charges from +1 to −1 were calculated, in a supercell of 128 atoms whose images lie 12.0 Å apart. There, at one mean-value k-point, away from Γ, VASP relaxed eight defect structures with PBEsol, and then, with r²SCAN, the best at each charge that the defect held. A relaxation stops, often at its first step in the second functional, once it is predicted to gain under 4 meV more in the first or 8 meV in the second, and that gain is counted. One that runs out of steps may have up to 50 meV left. The size correction (after Kumagai and Oba) uses a static permittivity of 6.4 to 8.4 by axis. Of three sites it is on the one that is lowest at a charge of −1, by 0.06 and 1.12 eV in PBEsol. Its other charges were started only there, and on another site its levels may differ.", "VASP then ran HSE06 on three of the defect's structures and on the perfect cell, with the atoms held. Those are the states that were stable in r²SCAN or might become so, and the hybrid hasn't tested any other charge. The valence-band top is the perfect cell's highest level, moved by r²SCAN's step from its k-point to the true top, and the gap of 6.6 eV is HSE06's by our DFT code.", "The study in r²SCAN has these doubts. At a charge of +1, but for the move of the valence-band top to HSE06's, holes are bound hardly more deeply than in the perfect crystal, if at all, and may lie on the host. So that charge isn't counted. Whether a charge more positive than 0 is stable isn't known, since that turns on an energy that this method can't give. The hybrid ran only on its structures, so a level beside a charge of +1 isn't settled here either.", "As the Fermi level rises through the gap, the defect's charge goes from 0 to −1. (0/−1) lies 2.50 eV above the valence-band top and 4.11 eV below the conduction-band bottom. No positive state was found to be stable in the gap (though the crossing (+1/0) lies only 0.34 eV inside the valence band).", "Counting from the valence-band top, the study from r²SCAN's energies, in the same gap, has (+1/0) at 0.30 eV; (0/−1) at 2.59 eV. Not all of that study's levels are settled.", "At a charge of −1, it has 2 Si at 1.64 Å, where O had 2 Si at 1.64 Å. At a charge of 0, with one unpaired electron and 72% of the atoms' spin on one N, it has 2 Si at 1.71 Å, where O had 2 Si at 1.64 Å.", "At a charge of +1, HSE06 leaves a force of 1.3 eV/Å, net of any in the perfect cell, on an atom of a localised state that misses being stable by 0.34 eV, so that state might gain up to some tenths of an eV by relaxing.", "HSE06 often makes so wide a gap too narrow, by a few tenths of an eV or, in the widest, by over 2 eV, so levels may lie further from one edge or both than is given, and one just inside the true gap may be missed."]}, "run_times": {"this_property": ["Our DFT code, r²SCAN single point (32 atoms, 24 k-points): 16 s on 4 vCPUs (AMD EPYC).", "Our DFT code, HSE06 single point with band energies (32 atoms, 18 k-points, bands at 1 k-point): 2.4 min on 16 vCPUs (AMD EPYC).", "Our DFT code, r²SCAN single point with band energies (32 atoms, 48 k-points, bands at 4 k-points): 11 s on 16 vCPUs (AMD EPYC).", "Our DFT code, r²SCAN DFPT Γ-point phonons, permittivity and Born charges with their ground state (32 atoms, 24 k-points, further k-points of its own for the field's response): 73 s on 16 vCPUs (AMD EPYC).", "pydefect, finite-size charge corrections, 10 runs: 2 to 4 s each on 4 vCPUs, summing to 30 s.", "Its runs, timed or not, include those on the perfect crystal, and the semilocal search for the defect's structures."]}}